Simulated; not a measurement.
{"formula": "GaSiTe3", "space_group": "C2/m", "property": "orbital make-up of the electronic states", "method": {"name": "r²SCAN+rVV10, with Löwdin's projections of the states", "program": "our DFT code", "known_error": "In our tests on 61 crystals, our DFT code and VASP agreed within 0.05 eV on a centre and 1 point on a share nine times in ten, but another choice of orbitals often changes a share by 10 to 60% of itself, and typically moves a centre by 0.1 eV, or by 0.3 for an early metal's d and 0.7 for a metal's p."}, "notes": ["Our DFT code projects the states on free atoms' orbitals, made orthogonal by Löwdin's method, and our own script averages over energy, so counts and shares are approximate.", "A shell's centre is the mean energy of the middle 80% of its filled states, over all its element's atoms, and its marks are the means around their 10% and 90% points. Its count includes its share of the bonds, so a formally empty shell has one too.", "Energies are from the valence-band top, and states are counted down to −17 eV. A shell may have gaps between its marks, so its centre is a mean and needn't be a level. Weight in a distant band can pull a mark far out, and the centre too.", "The shares of the highest filled and the lowest empty state are means over any states that are degenerate with them. Those within 0.3 eV can differ, since a flatter band nearby can outweigh that state.", "The rest of the states lies in shells that aren't named, such as most elements' outer s, or in no orbital, as between the atoms.", "These states are calculated without spin–orbit coupling, which would split Te 5p."], "caution": "The crystal's structure or ground state is in some doubt; see the notes after the results.", "structure": {"cell": {"a": 15.158, "b": 3.913, "c": 10.508, "beta": 98.85}, "sites": [["Ga", "4i", 0.0742, 0, 0.4666], ["Si", "4i", 0.4118, 0, 0.198], ["Te", "4i", 0.135, 0, 0.9516], ["Te", "4i", 0.3229, 0, 0.3821], ["Te", "4i", 0.4222, 0, 0.7251]], "relaxed_in": "r²SCAN+rVV10", "starting_structure": "a calculated one from the Alexandria database"}, "values": {"filled_shells": {"Ga 4s": {"electrons_per_atom": 1.2, "centre_eV": -6.37, "lower_mark_eV": -10.3, "upper_mark_eV": -2.8}, "Ga 4p": {"electrons_per_atom": 1.9, "centre_eV": null, "lower_mark_eV": null, "upper_mark_eV": -1.2}, "Si 3p": {"electrons_per_atom": 2.5, "centre_eV": null, "lower_mark_eV": null, "upper_mark_eV": -2.5}, "Te 5s": {"electrons_per_atom": 1.8, "centre_eV": -11.06, "lower_mark_eV": -12.8, "upper_mark_eV": -5.4}, "Te 5p": {"electrons_per_atom": 4.2, "centre_eV": -2.69, "lower_mark_eV": -6.0, "upper_mark_eV": -0.7}}, "shares_within_0.3_eV_of_the_valence_band_top_percent": {"Te 5p": 96, "Ga 4p": 1, "Si 3p": 1, "the rest": 2}, "shares_within_0.3_eV_of_the_conduction_band_bottom_percent": {"Te 5p": 50, "Ga 4s": 30, "Ga 4p": 5, "Si 3p": 3, "Te 5s": 1, "the rest": 11}, "shares_of_the_highest_filled_state_percent": {"Te 5p": 98, "the rest": 2}, "shares_of_the_lowest_empty_state_percent": {"Te 5p": 51, "Ga 4s": 33, "Ga 4p": 3, "Si 3p": 1, "the rest": 13}}, "ground_state": {"method": "r²SCAN+rVV10", "program": "our DFT code", "energy_above_hull_meV_per_atom": 102, "magnetic_order": "none"}, "notes_on_the_results": {"notes": ["Part of Ga 4p lies far down, among the s bands, which pull its lower mark down to −11.8 eV, and can pull its centre too, which comes out at −4.33 eV, so neither is given as a value.", "Part of Si 3p lies far down, among the s bands, which pull its lower mark down to −11.6 eV, and can pull its centre too, which comes out at −5.13 eV, so neither is given as a value.", "The remaining notes are on the crystal's structure and ground state.", "Another structure of this formula, one built by analogy with a form of AlSiTe₃, in space group P-31m, lies 51 meV per atom below the crystal.", "In r²SCAN+rVV10, a gap as narrow as this crystal's is often half the real one, or less."]}, "run_times": {"this_property": ["Our DFT code, r²SCAN+rVV10 single point with density of states (10 atoms, 192 k-points, 1,350-point k-mesh for the density of states): 71 s on 16 vCPUs (Intel Xeon)."]}}